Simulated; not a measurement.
{"formula": "C4H12ORe", "space_group": "C2/c", "property": "refractive index and optical absorption", "method": {"name": "r²SCAN+rVV10 by independent particles, moved to HSE06's gap, without excitons, local fields, phonons or spin–orbit coupling", "program": "dft", "known_error": "We have no test on magnets, and in our tests on 54 other crystals with direct gaps over 1.2 eV, it missed the refractive index measured below the gap by 3% on average."}, "notes": ["In a magnet one shift for all transitions is crude, and those within an ion's own shell, which colour many such crystals, are missing. If p, d or f levels of Re form a band edge, spin–orbit coupling mixes them, which can brighten a weak or forbidden transition, though not one that parity forbids.", "Spin–orbit coupling, which is left out, may change the gap and this spectrum.", "The onsets share the error of HSE06's gap. In our one test on a magnet of a 4d or 5d metal HSE06's gap was about 2 eV wider than the measured one, and in 44 magnetic insulators of 3d metals it missed by 0.7 eV on average.", "The remaining notes are on the crystal's structure and ground state.", "Without a U, the gap in r²SCAN+rVV10 of a compound with moments on an open d shell can be several times too narrow.", "The magnetic orders were compared without spin–orbit coupling, which is strong on Re, and can change which is lowest.", "r²SCAN+rVV10 can choose the wrong magnetic order, or give one to a crystal that really has none."], "structure": {"cell": {"a": 10.712, "b": 5.43, "c": 10.634, "beta": 90.44}, "sites": [["Re", "4e", 0, 0.1058, 0.25], ["H", "8f", 0.0442, 0.2237, 0.4942], ["H", "8f", 0.1007, 0.4573, 0.3929], ["H", "8f", 0.1387, 0.4555, 0.1462], ["H", "8f", 0.1613, 0.1769, 0.0625], ["H", "8f", 0.188, 0.1825, 0.4127], ["H", "8f", 0.242, 0.2273, 0.2078], ["C", "8f", 0.0937, 0.2583, 0.4065], ["C", "8f", 0.1547, 0.2576, 0.1564], ["O", "4e", 0, 0.7937, 0.25]], "relaxed_in": "r²SCAN+rVV10", "starting_structure": "a measured one from the Crystallography Open Database"}, "values": {"refractive_index_at_long_wavelengths": 1.77, "electronic_permittivity": 3.14, "refractive_index_at_589_nm": 1.81, "refractive_index_at_589_nm_by_polarisation": {"nearly perpendicular to the bc plane": 1.79, "at 6° from c": 1.8, "along b": 1.83}, "birefringence_at_long_wavelengths": 0.045, "birefringence_at_589_nm": 0.044, "abbe_number": 30, "onset_of_direct_absorption_at_1_per_μm_eV": 3.39, "onset_above_band_gap_eV": 0.05, "onset_of_direct_absorption_at_10_per_μm_eV": 5.77, "direct_absorption_at_589_nm_per_μm": 0, "efficiency_of_an_ideal_solar_cell_0.5_μm_thick_by_direct_absorption_percent": 0.5}, "ground_state": {"method": "r²SCAN+rVV10", "program": "dft", "energy_above_hull_meV_per_atom": 215, "magnetic_order": "antiferromagnetic"}, "notes_on_the_results": {"notes": ["Every transition is moved up by 1.21 eV, which makes the least direct gap 3.39 eV, as in HSE06. The band gap in HSE06 is 3.34 eV, and without phonons nothing is absorbed between the two.", "The transition across r²SCAN+rVV10's least direct gap is weak: its Kane energy 2|p|²/m is 0.01 eV, as a mean over polarisations. No transition at that point up to 3.0 eV higher has a mean Kane energy of 1 eV.", "The polarisations' onsets lie close together: their spread, from where one reaches 1 per μm to where all do, is 0.02 eV.", "Up to 10 eV, the mean ε₂, smoothed by 0.1 eV, has peaks of 0.73 at 4.2 eV, 0.23 at 5.1 eV, 2.2 at 6.2 eV and 6.4 at 8.5 eV.", "The remaining notes are on the crystal's structure and ground state.", "Its volume ends 6% smaller than in the measured structure from which it began. The calculation leaves out thermal and zero-point expansion."]}, "run_times": {"this_property": ["HSE06 single point with band energies (72 atoms, 12 k-points, bands at 5 k-points, spin-polarised): 44 s on 32 vCPUs (AMD EPYC).", "r²SCAN+rVV10 single point with independent-particle optics (72 atoms, 64 k-points, 278 bands, k·p interpolation between the k-points, spin-polarised): 2.3 min on 16 vCPUs (AMD EPYC).", "r²SCAN+rVV10 single point with independent-particle optics (72 atoms, 64 k-points, 1 k-point for the optics, 111 empty bands, spin-polarised): 1.7 min on 16 vCPUs (AMD EPYC).", "Together these used 88 vCPU-minutes."]}}